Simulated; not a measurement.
{"material": "amorphous SiO₂/largely crystalline HfO₂ with an oxide layer of 75% Nb and 25% Th", "family": "dipole layers between amorphous silica and largely crystalline hafnia", "design": {"dopant": "Nb", "codopant": "Th", "share": 25}, "added_cations_1e14_per_cm2": {"Nb": 5.44, "Th": 1.81}, "method": "Learned potentials made this structure. NEP89 quenched the two films, and PET-MAD relaxed them, and then, with every mass set to 25 u, melted the middle of the stack at 5000 K, held it at 3200 K for 4.5 ps, cooled it to 1400 K in 9 ps and then to 100 K, and relaxed it. r²SCAN at 500 eV (PAW, Γ point, dipole correction) then relaxed it for up to 12 steps, towards 0.12 eV/Å. Atoms tagged 0 stayed where the potentials put them, and those tagged 2 moved as one body. The undoped stacks' and crystalline oxides' values were calculated beforehand in the DFT code, with the same PAW files. A threshold shift is the vacuum step of a blank, which is the same stack with a layer of HfO₂, less this stack's.", "check_against_measurements": "This method missed its check: for six elements, differences between mean shifts were 0.32 V off, where 0.25 was allowed and predicting no change gives 0.44. That supports a large change's direction, and not its size. The other quantities are unchecked. No measured shift was compared for Nb. No measured shift was compared for Th.", "limits": "There is no silicon channel, gate metal or fixed charge, and the layer was put at the interface by hand. The potentials have no explicit long-range electrostatics. PET-MAD's energies favour large dipoles more than r²SCAN's do, so it probably exaggerates differences between layers. The slab's free faces can set its gap. The melt's height is fixed by an assumed volume for each oxide, which the added thickness mostly repeats.", "note": "This is one small glass. Its step scatters from glass to glass by 0.6 to 1.2 V, depending on the layer, so only the mean of many is a prediction. A state's shares are as the DFT code divides it among the atoms, and another division would give other shares.", "zero_of_the_shifts": "The blank only adds HfO₂ to HfO₂, which should shift nothing, yet its vacuum step lies 0.26 ± 0.05 V from that of the stack with no layer, for an unknown cause. So the zero of these shifts is unsure by about that much, and those from the blank were mostly more negative than the measured ones. This layer's mean shift is negative from the blank and positive from the stack with no layer, so the calculation doesn't show which way it moves a threshold.", "threshold_shift_of_all_cells_V": {"mean": -0.131, "standard_error": 0.058, "cells": 126, "mean_from_the_stack_with_no_layer": 0.15}, "r2SCAN": {"vacuum_step_hafnia_less_silica_eV": -1.694, "slab_gap_eV": 3.511, "highest_filled_state_shares": {"O": 0.94, "Si": 0.03, "Hf": 0.0, "Nb": 0.01, "Th": 0.03}, "lowest_empty_state_shares": {"O": 0.32, "Si": 0.0, "Hf": 0.07, "Nb": 0.6, "Th": 0.0}, "threshold_shift_V": -0.309, "largest_force_left_eV_per_angstrom": 0.114, "dopants": {"Nb": {"effective_coordination_number": 5.17, "oxygen_bond_angstrom": 1.953, "share_of_its_oxygens_on_Si": 0.14, "share_of_its_oxygens_on_Hf": 0.69}, "Th": {"effective_coordination_number": 4.96, "oxygen_bond_angstrom": 2.291, "share_of_its_oxygens_on_Si": 0.55, "share_of_its_oxygens_on_Hf": 0.45}}, "Si_O_Si_bridges": 42, "oxygens_on_one_Si": 12, "O_O_bonds": 0}, "structure_from_the_learned_potentials": {"cell_angstrom": [10.5, 10.5, 31.0], "elements": "O O Si O Si Si Si O O O O Si O O O O O O O Si O Si O Si O Si Si O O Si O Si O O O O O Si O O Si O Si Si O O Si O O O O Si Si O O O Si O Si O O O O O O O O Si O Si Si O Hf O O Hf O Hf O O Hf O Hf O O O O O Hf Hf O O Hf O O O O Hf O O Hf O O O O O O O Hf Hf O O O O Hf O Hf O Hf Hf O O Hf Hf Hf O O Hf O O Hf O Hf O O O O Hf O Hf O O O O O O Nb Th O Nb O Nb Th O O O O O O O O O O O O Nb O Nb Nb O O", "tags": "011100011011011010010101011011011011110001000101111110110001100010011101221111111222212112211211212112111122122121222221122211212222211122112121111111111111111111111111111", "positions_angstrom": [[1.367, 3.552, 9.521], [3.879, 7.779, 11.052], [6.721, 5.102, 10.072], [3.566, 4.829, 11.232], [2.68, 0.043, 7.726], [1.785, 3.06, 8.025], [7.221, 2.867, 6.41], [3.813, 3.433, 13.507], [7.741, 9.93, 12.086], [1.906, 1.447, 7.958], [5.273, 10.328, 11.063], [3.974, 0.598, 11.706], [5.672, 4.278, 9.113], [9.059, 8.71, 14.118], [3.014, 9.057, 13.904], [3.459, 10.0, 9.072], [1.359, 4.653, 14.344], [0.466, 3.497, 7.1], [2.461, 7.602, 9.052], [10.416, 4.524, 13.666], [6.526, 1.433, 6.009], [5.223, 5.773, 16.85], [8.234, 2.994, 7.762], [6.883, 0.023, 10.83], [9.153, 5.465, 7.032], [4.268, 6.273, 11.597], [8.634, 2.219, 14.236], [6.089, 9.77, 7.243], [7.287, 1.546, 10.546], [3.65, 10.354, 14.544], [8.081, 5.749, 9.35], [1.113, 9.449, 11.383], [9.698, 2.605, 10.851], [5.876, 3.805, 6.623], [5.286, 4.731, 18.138], [1.442, 8.034, 12.159], [5.815, 6.074, 11.058], [0.565, 3.488, 11.006], [10.291, 7.312, 8.345], [7.688, 7.738, 7.82], [4.943, 3.433, 7.933], [7.804, 2.415, 12.879], [8.811, 6.591, 8.153], [9.366, 3.856, 6.88], [3.839, 0.305, 6.578], [2.497, 10.37, 11.452], [5.399, 0.698, 6.975], [1.754, 2.911, 11.941], [5.273, 7.273, 17.415], [6.603, 5.256, 16.082], [8.591, 4.135, 21.789], [2.441, 7.645, 13.42], [8.121, 2.68, 11.315], [5.242, 8.067, 9.033], [7.445, 4.09, 11.066], [10.041, 2.956, 13.981], [3.756, 8.474, 9.604], [8.5, 3.417, 5.49], [6.584, 8.789, 8.41], [4.034, 2.134, 11.185], [7.573, 7.808, 16.275], [1.533, 9.385, 7.429], [3.312, 3.668, 7.723], [7.314, 9.8, 9.459], [4.561, 9.968, 15.83], [0.505, 9.265, 9.822], [5.182, 1.82, 8.165], [9.034, 9.935, 13.055], [4.3, 0.635, 13.3], [3.324, 3.385, 11.983], [1.046, 8.33, 8.608], [10.391, 10.145, 12.201], [8.524, 9.614, 23.975], [5.026, 0.55, 25.503], [8.555, 6.738, 21.625], [4.987, 0.023, 20.299], [0.03, 9.396, 19.911], [8.514, 6.058, 16.194], [7.242, 10.29, 16.177], [5.017, 9.282, 21.9], [10.349, 2.757, 21.38], [10.271, 5.482, 23.694], [1.519, 4.363, 23.979], [3.274, 0.226, 23.691], [3.272, 5.473, 23.685], [3.301, 1.245, 19.953], [10.274, 0.231, 23.683], [3.893, 5.427, 16.026], [1.54, 5.387, 19.868], [6.773, 6.949, 25.076], [1.521, 0.548, 25.504], [10.29, 4.068, 19.852], [6.344, 8.936, 17.627], [1.519, 2.99, 25.454], [0.841, 2.849, 16.821], [7.096, 3.684, 19.798], [5.018, 2.992, 25.458], [4.912, 5.295, 20.094], [3.271, 2.948, 23.497], [2.645, 0.885, 15.363], [6.869, 2.512, 21.407], [8.52, 5.802, 25.51], [1.528, 9.326, 21.878], [1.524, 4.056, 21.824], [1.465, 6.799, 21.424], [4.974, 10.388, 18.192], [10.272, 8.205, 23.497], [6.772, 8.203, 23.493], [6.746, 7.804, 21.366], [10.273, 6.952, 25.082], [5.023, 5.8, 25.499], [5.014, 6.754, 21.635], [10.274, 2.955, 23.496], [1.542, 1.464, 21.676], [3.274, 6.947, 25.072], [3.273, 8.199, 23.488], [10.274, 1.698, 25.077], [6.774, 0.23, 23.686], [6.774, 1.696, 25.081], [3.298, 2.731, 21.394], [0.068, 1.327, 19.732], [8.524, 0.548, 25.503], [1.523, 9.613, 23.975], [3.273, 1.696, 25.082], [10.24, 7.941, 21.324], [3.17, 4.03, 19.865], [8.522, 8.244, 25.449], [3.271, 7.848, 21.389], [5.022, 8.241, 25.447], [8.525, 2.99, 25.451], [5.022, 4.358, 23.978], [6.774, 5.478, 23.687], [8.523, 4.365, 23.981], [6.784, 0.973, 19.932], [8.927, 0.593, 14.234], [8.441, 9.3, 21.561], [1.525, 8.242, 25.448], [5.024, 9.612, 23.975], [3.337, 6.522, 19.802], [8.678, 0.095, 19.869], [1.525, 5.801, 25.505], [2.327, 8.673, 17.106], [6.768, 2.951, 23.5], [8.272, 9.42, 18.277], [9.34, 5.434, 14.493], [10.019, 7.607, 16.588], [8.614, 5.322, 20.132], [2.817, 3.569, 15.448], [8.757, 1.733, 18.161], [8.789, 9.397, 15.943], [1.523, 5.814, 17.835], [1.409, 7.263, 16.613], [7.034, 3.174, 17.551], [0.015, 4.723, 12.007], [3.161, 9.308, 19.996], [6.203, 8.821, 19.717], [8.509, 4.997, 17.932], [3.647, 6.572, 13.1], [10.247, 0.042, 16.464], [1.634, 7.132, 14.725], [7.907, 2.693, 15.578], [1.768, 0.483, 18.173], [5.062, 1.559, 21.687], [5.046, 4.056, 21.735], [10.086, 6.535, 19.749], [1.646, 0.068, 20.317], [8.677, 1.558, 21.495], [3.489, 0.522, 17.193], [0.09, 1.459, 17.643], [6.865, 6.203, 19.952], [4.129, 2.227, 17.101]]}, "structure_after_r2SCAN": {"cell_angstrom": [10.5, 10.5, 31.0], "elements": "O O Si O Si Si Si O O O O Si O O O O O O O Si O Si O Si O Si Si O O Si O Si O O O O O Si O O Si O Si Si O O Si O O O O Si Si O O O Si O Si O O O O O O O O Si O Si Si O Hf O O Hf O Hf O O Hf O Hf O O O O O Hf Hf O O Hf O O O O Hf O O Hf O O O O O O O Hf Hf O O O O Hf O Hf O Hf Hf O O Hf Hf Hf O O Hf O O Hf O Hf O O O O Hf O Hf O O O O O O Nb Th O Nb O Nb Th O O O O O O O O O O O O Nb O Nb Nb O O", "tags": "011100011011011010010101011011011011110001000101111110110001100010011101221111111222212112211211212112111122122121222221122211212222211122112121111111111111111111111111111", "positions_angstrom": [[1.367, 3.552, 9.521], [3.894, 7.785, 11.046], [6.733, 5.094, 10.062], [3.56, 4.854, 11.097], [2.68, 0.043, 7.726], [1.785, 3.06, 8.025], [7.221, 2.867, 6.41], [3.982, 3.471, 13.333], [7.782, 9.96, 12.093], [1.906, 1.447, 7.958], [5.305, 10.329, 11.008], [4.013, 0.637, 11.604], [5.672, 4.278, 9.113], [9.208, 8.756, 14.071], [3.31, 9.045, 13.786], [3.459, 10.0, 9.072], [1.546, 4.74, 14.216], [0.466, 3.497, 7.1], [2.461, 7.602, 9.052], [10.587, 4.596, 13.584], [6.526, 1.433, 6.009], [5.48, 5.831, 16.735], [8.234, 2.994, 7.762], [6.917, 0.032, 10.828], [9.153, 5.465, 7.032], [4.29, 6.262, 11.538], [8.817, 2.28, 14.168], [6.089, 9.77, 7.243], [7.317, 1.557, 10.555], [3.858, 10.383, 14.429], [8.081, 5.749, 9.35], [1.152, 9.486, 11.358], [9.731, 2.627, 10.86], [5.876, 3.805, 6.623], [5.573, 4.799, 18.029], [1.502, 8.098, 12.172], [5.84, 6.074, 11.042], [0.606, 3.498, 10.997], [10.291, 7.312, 8.345], [7.688, 7.738, 7.82], [4.943, 3.433, 7.933], [7.887, 2.461, 12.88], [8.811, 6.591, 8.153], [9.366, 3.856, 6.88], [3.839, 0.305, 6.578], [2.536, 10.399, 11.41], [5.399, 0.698, 6.975], [1.813, 2.917, 11.912], [5.504, 7.331, 17.305], [6.875, 5.337, 15.989], [8.929, 4.197, 21.648], [2.579, 7.685, 13.359], [8.156, 2.696, 11.306], [5.242, 8.067, 9.033], [7.459, 4.094, 11.06], [10.208, 3.023, 13.867], [3.756, 8.474, 9.604], [8.5, 3.417, 5.49], [6.584, 8.789, 8.41], [4.043, 2.151, 11.016], [7.807, 7.888, 16.203], [1.533, 9.385, 7.429], [3.312, 3.668, 7.723], [7.314, 9.8, 9.459], [4.837, 10.056, 15.679], [0.505, 9.265, 9.822], [5.182, 1.82, 8.165], [9.111, 9.981, 13.019], [4.394, 0.738, 13.183], [3.38, 3.403, 11.852], [1.046, 8.33, 8.608], [10.443, 10.217, 12.143], [8.874, 9.659, 23.836], [5.376, 0.595, 25.363], [8.889, 6.792, 21.501], [5.311, 0.098, 20.166], [0.364, 9.474, 19.775], [8.756, 6.147, 16.124], [7.483, 10.386, 16.137], [5.358, 9.345, 21.761], [10.68, 2.823, 21.238], [10.622, 5.527, 23.554], [1.87, 4.408, 23.84], [3.624, 0.271, 23.551], [3.622, 5.519, 23.545], [3.636, 1.326, 19.824], [10.624, 0.276, 23.543], [4.166, 5.456, 15.902], [1.883, 5.458, 19.76], [7.124, 6.995, 24.936], [1.872, 0.593, 25.364], [10.629, 4.14, 19.72], [6.602, 8.981, 17.523], [1.87, 3.035, 25.314], [1.115, 2.968, 16.674], [7.377, 3.784, 19.699], [5.369, 3.037, 25.318], [5.264, 5.366, 19.985], [3.622, 2.993, 23.358], [2.845, 0.883, 15.28], [7.193, 2.57, 21.28], [8.871, 5.847, 25.37], [1.87, 9.392, 21.737], [1.864, 4.112, 21.686], [1.799, 6.877, 21.287], [5.268, 10.475, 18.05], [10.623, 8.25, 23.357], [7.123, 8.248, 23.353], [7.085, 7.872, 21.229], [10.624, 6.997, 24.942], [5.373, 5.846, 25.359], [5.368, 6.815, 21.516], [10.624, 3.0, 23.356], [1.879, 1.524, 21.553], [3.624, 6.992, 24.933], [3.623, 8.244, 23.349], [10.625, 1.743, 24.938], [7.125, 0.276, 23.546], [7.124, 1.741, 24.941], [3.64, 2.798, 21.259], [0.393, 1.403, 19.61], [8.874, 0.594, 25.364], [1.873, 9.658, 23.835], [3.624, 1.742, 24.942], [10.571, 8.007, 21.179], [3.515, 4.101, 19.744], [8.873, 8.289, 25.31], [3.62, 7.92, 21.243], [5.372, 8.287, 25.307], [8.875, 3.035, 25.312], [5.373, 4.404, 23.839], [7.124, 5.523, 23.548], [8.874, 4.41, 23.842], [7.099, 1.068, 19.776], [9.08, 0.655, 14.181], [8.773, 9.36, 21.418], [1.876, 8.287, 25.308], [5.375, 9.658, 23.835], [3.688, 6.589, 19.693], [9.008, 0.174, 19.725], [1.875, 5.846, 25.365], [2.565, 8.817, 17.018], [7.118, 2.997, 23.361], [8.575, 9.486, 18.159], [9.538, 5.512, 14.425], [10.255, 7.701, 16.542], [8.94, 5.397, 19.995], [3.034, 3.647, 15.292], [9.082, 1.816, 18.084], [9.032, 9.493, 15.895], [1.844, 5.922, 17.757], [1.647, 7.388, 16.573], [7.286, 3.195, 17.485], [0.119, 4.789, 11.926], [3.49, 9.387, 19.858], [6.506, 8.893, 19.588], [8.79, 5.066, 17.851], [3.703, 6.53, 13.044], [10.509, 0.149, 16.355], [1.804, 7.23, 14.7], [8.172, 2.785, 15.534], [2.072, 0.621, 18.054], [5.394, 1.611, 21.567], [5.393, 4.109, 21.615], [10.411, 6.617, 19.619], [1.975, 0.145, 20.19], [9.006, 1.622, 21.355], [3.782, 0.614, 17.056], [0.403, 1.562, 17.515], [7.206, 6.308, 19.798], [4.432, 2.312, 16.908]]}, "run_times": ["melt and quench of 2 cells with the learned potential PET-MAD, 64 runs (171 atoms): 2,318 to 5,538 s each on 4 vCPUs (AMD EPYC, Intel Xeon).", "r²SCAN relaxation, 128 runs (171 atoms): 137 to 704 s each on 16 vCPUs (AMD EPYC, Intel Xeon).", "HSE06 single point, 4 runs (171 atoms): 494 to 1,164 s each on 16 vCPUs (AMD EPYC, Intel Xeon)."]}